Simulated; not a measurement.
{"formula": "LiMg6ScO8", "space_group": "P4/mmm", "property": "spin–orbit splittings at the band edges", "method": {"name": "r²SCAN with spin–orbit coupling", "program": "dft", "known_error": "In our tests on 11 semiconductors with no atom heavier than tellurium, r²SCAN's split-off energies were typically 5% under the measured ones (in Carrier and Wei, arXiv:cond-mat/0403409), while its gaps are usually too narrow, and its spin splittings have had only one test against measurement (Sakano et al., arXiv:1205.3005)."}, "notes": ["The bands, and so the gap, were made self-consistent with spin–orbit coupling, with no atom moved.", "The crystal has an inversion, which with time reversal keeps every level twofold, so no band's spins are split.", "The remaining notes are on the crystal's structure and ground state.", "The gap in r²SCAN is typically 20 to 30% too narrow, by our tests."], "values": {"r²SCAN_gap_without_the_coupling_eV": 4.69, "r²SCAN_gap_with_the_coupling_eV": 4.69, "valence_top_at": "Γ", "conduction_bottom_at": "Γ", "valence_spin_splitting_meV": 0, "valence_spin_splitting_coefficient_α_eV_Å": 0, "conduction_spin_splitting_meV": 0, "conduction_spin_splitting_coefficient_α_eV_Å": 0}, "structure": {"cell": {"a": 4.202, "c": 8.53}, "sites": [["Li", "1a", 0, 0, 0], ["Mg", "1b", 0, 0, 0.5], ["Mg", "1d", 0.5, 0.5, 0.5], ["Mg", "4i", 0, 0.5, 0.252], ["Sc", "1c", 0.5, 0.5, 0], ["O", "2e", 0, 0.5, 0.5], ["O", "2f", 0, 0.5, 0], ["O", "2g", 0, 0, 0.2583], ["O", "2h", 0.5, 0.5, 0.2488]], "relaxed_in": "r²SCAN", "starting_structure": "a calculated one, made by putting other elements into a structure from the Materials Project or the Crystallography Open Database and relaxing it with the learned potential PET-OMat"}, "ground_state": {"method": "r²SCAN", "program": "dft", "energy_above_hull_meV_per_atom": 23, "magnetic_order": "none"}, "notes_on_the_results": {"notes": ["Without the coupling, the valence edge at Γ has three levels within 90 meV. With it, the second pair of levels there lies 81 meV lower than the first, and the third 108 meV lower. The closest fit to one threefold level has a split-off energy of 37 meV. That doesn't count as a value, since unrelated levels can fit so small an energy by chance.", "Without the coupling, the conduction edge at Γ has three levels within 224 meV. With it, the second pair of levels there lies 218 meV higher than the first, and the third 231 meV higher. The closest fit to one threefold level has a split-off energy of 19 meV. That doesn't count as a value, since unrelated levels can fit so small an energy by chance."]}, "run_times": {"this_property": ["r²SCAN+SOC single point with band energies (16 atoms, 64 k-points, with a search for the band edges over many further k-points): 14 s on 16 vCPUs (Intel Xeon)."]}}